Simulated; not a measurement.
{"material": "amorphous Y₀.₉Ta₀.₁O₁.₆ on GaN", "family": "amorphous insulators on GaN and silicon carbide", "design": {"channel": "GaN", "host": "Y", "guest": "Ta", "share": 0.1, "nitrogen": 0}, "what": "one periodic stack of amorphous Y₀.₉Ta₀.₁O₁.₆ and GaN(0001), with two interfaces", "formula": "Ga120Ta4Y36H18N120O73", "method": "Quenched from the melt with the learned potential PET-MAD, and partly relaxed in r²SCAN with the channel's inner planes held. The barriers use this stack's line-up, HSE06 edges for the channel, and dielectric-dependent PBE0 edges for the vibrating glass. The channel is two mirrored halves, whose backs are capped with hydrogen and face each other across a gap.", "check_against_measurements": {"summary": "Barriers for holes were compared with 18 photoemission values from three groups, mostly of simple oxides on GaN. A change of insulator within one group's values was 0.63 eV off, against 1.03 eV for predicting no change, but among the metal oxides alone it was hardly better than predicting no change. Barriers for electrons failed the same check (1.6 eV off, no better than no change), and oxynitrides, the interface's own dipole and the other properties are unchecked.", "properties": {"barrier for holes": {"bar": "missed, with an error in a change of 0.63 eV, where 0.5 was allowed and predicting no change gives 1.03", "least_change_taken_as_resolved": "0.65 eV"}}, "failed": {"barrier for electrons": "an error in a change of 1.63 eV, against a bar of 0.50 and 1.60 for predicting no change"}}, "known_limit": "Against 12 measured cases on GaN and SiC, ten of this method's conduction edges were within about 0.8 eV, as often high as low. MgO's was about 3 eV too low, and that of an oxide of Al and Ti 1.5 eV too high. So a change in the barrier for electrons between insulators was no better than predicting none.", "caveats": ["By our own rule, a cell is partly crystallised if its cations' strongest Bragg peak is over half a perfect crystal's. Glassy ones have 0.15 to 0.4 of it, and some lie between.", "The hybrid's gaps of these glasses can miss those of real films by about 2 eV either way. Silica's is 9.9 eV against a measured 8.9 (Afanas'ev and Stesmans, 2000), and MgO's barriers on GaN are 2.3 eV for holes and 0.1 for electrons, against a measured 1.2 and 2.8 (Supardan and colleagues, 2019)."], "quench_ps": 13.8, "partly_crystallised": false, "strongest_bragg_peak_of_the_cations": 0.298, "barriers_ev": {"electrons": 1.299, "holes": 1.28}, "r2scan_gap_at_one_k_point_ev": 2.366, "largest_force_left_ev_angstrom": 0.127, "structure_from_learned_potential": {"lattice_angstrom": [[9.567, 5.524, 0.0], [-9.567, 5.524, 0.0], [0.0, 0.0, 45.436]], "sites_fractional": [["Ga", 0.997, 0.5023, 0.6186], ["Ga", 0.167, 0.8411, 0.6168], ["Ga", 0.9999, 0.0012, 0.6076], ["Ga", 0.1625, 0.3346, 0.6182], ["Ga", 0.3337, 0.6746, 0.6205], ["Ga", 0.3385, 0.1799, 0.6178], ["Ga", 0.5042, 0.5118, 0.6206], ["Ga", 0.6654, 0.8369, 0.6165], ["Ga", 0.4947, 0.0066, 0.6198], ["Ga", 0.6643, 0.3386, 0.6178], ["Ga", 0.832, 0.669, 0.618], ["Ga", 0.8275, 0.1702, 0.6178], ["N", 0.1651, 0.6709, 0.6044], ["N", 0.3327, 0.009, 0.6034], ["N", 0.1673, 0.1709, 0.603], ["N", 0.3325, 0.5039, 0.6056], ["N", 0.4985, 0.8401, 0.6044], ["N", 0.502, 0.3449, 0.6034], ["N", 0.6681, 0.6723, 0.6031], ["N", 0.8337, 0.0058, 0.6028], ["N", 0.6617, 0.1694, 0.6037], ["N", 0.8327, 0.5035, 0.6036], ["N", 0.9975, 0.8335, 0.6017], ["N", 0.9964, 0.3356, 0.6036], ["Ga", 0.1667, 0.6664, 0.5612], ["Ga", 0.3341, 0.0015, 0.5607], ["Ga", 0.1697, 0.1698, 0.5593], ["Ga", 0.3344, 0.5014, 0.5618], ["Ga", 0.4986, 0.8341, 0.5612], ["Ga", 0.5011, 0.3358, 0.5608], ["Ga", 0.6664, 0.6664, 0.5606], ["Ga", 0.831, 0.0007, 0.5592], ["Ga", 0.6651, 0.1667, 0.5609], ["Ga", 0.8334, 0.4999, 0.5608], ["Ga", 0.9995, 0.8306, 0.5589], ["Ga", 0.9995, 0.3339, 0.5608], ["N", 0.0, 0.5, 0.5463], ["N", 0.1667, 0.8333, 0.5463], ["N", 0.0, 0.0, 0.5463], ["N", 0.1667, 0.3333, 0.5463], ["N", 0.3333, 0.6667, 0.5463], ["N", 0.3333, 0.1667, 0.5463], ["N", 0.5, 0.5, 0.5463], ["N", 0.6667, 0.8333, 0.5463], ["N", 0.5, 0.0, 0.5463], ["N", 0.6667, 0.3333, 0.5463], ["N", 0.8333, 0.6667, 0.5463], ["N", 0.8333, 0.1667, 0.5463], ["Ga", 0.0, 0.5, 0.5032], ["Ga", 0.1667, 0.8333, 0.5032], ["Ga", 0.0, 0.0, 0.5032], ["Ga", 0.1667, 0.3333, 0.5032], ["Ga", 0.3333, 0.6667, 0.5032], ["Ga", 0.3333, 0.1667, 0.5032], ["Ga", 0.5, 0.5, 0.5032], ["Ga", 0.6667, 0.8333, 0.5032], ["Ga", 0.5, 0.0, 0.5032], ["Ga", 0.6667, 0.3333, 0.5032], ["Ga", 0.8333, 0.6667, 0.5032], ["Ga", 0.8333, 0.1667, 0.5032], ["N", 0.1667, 0.6667, 0.4891], ["N", 0.3333, 1.0, 0.4891], ["N", 0.1667, 0.1667, 0.4891], ["N", 0.3333, 0.5, 0.4891], ["N", 0.5, 0.8333, 0.4891], ["N", 0.5, 0.3333, 0.4891], ["N", 0.6667, 0.6667, 0.4891], ["N", 0.8333, 1.0, 0.4891], ["N", 0.6667, 0.1667, 0.4891], ["N", 0.8333, 0.5, 0.4891], ["N", 0.0, 0.8333, 0.4891], ["N", 1.0, 0.3333, 0.4891], ["Ga", 0.1667, 0.6667, 0.446], ["Ga", 0.3333, 1.0, 0.446], ["Ga", 0.1667, 0.1667, 0.446], ["Ga", 0.3333, 0.5, 0.446], ["Ga", 0.5, 0.8333, 0.446], ["Ga", 0.5, 0.3333, 0.446], ["Ga", 0.6667, 0.6667, 0.446], ["Ga", 0.8333, 1.0, 0.446], ["Ga", 0.6667, 0.1667, 0.446], ["Ga", 0.8333, 0.5, 0.446], ["Ga", 0.0, 0.8333, 0.446], ["Ga", 1.0, 0.3333, 0.446], ["N", 0.0, 0.5, 0.4319], ["N", 0.1667, 0.8333, 0.4319], ["N", 0.0, 0.0, 0.4319], ["N", 0.1667, 0.3333, 0.4319], ["N", 0.3333, 0.6667, 0.4319], ["N", 0.3333, 0.1667, 0.4319], ["N", 0.5, 0.5, 0.4319], ["N", 0.6667, 0.8333, 0.4319], ["N", 0.5, 0.0, 0.4319], ["N", 0.6667, 0.3333, 0.4319], ["N", 0.8333, 0.6667, 0.4319], ["N", 0.8333, 0.1667, 0.4319], ["Ga", 0.0, 0.5, 0.3889], ["Ga", 0.1667, 0.8333, 0.3889], ["Ga", 0.0, 0.0, 0.3889], ["Ga", 0.1667, 0.3333, 0.3889], ["Ga", 0.3333, 0.6667, 0.3889], ["Ga", 0.3333, 0.1667, 0.3889], ["Ga", 0.5, 0.5, 0.3889], ["Ga", 0.6667, 0.8333, 0.3889], ["Ga", 0.5, 0.0, 0.3889], ["Ga", 0.6667, 0.3333, 0.3889], ["Ga", 0.8333, 0.6667, 0.3889], ["Ga", 0.8333, 0.1667, 0.3889], ["N", 0.1667, 0.6667, 0.3748], ["N", 0.3333, 1.0, 0.3748], ["N", 0.1667, 0.1667, 0.3748], ["N", 0.3333, 0.5, 0.3748], ["N", 0.5, 0.8333, 0.3748], ["N", 0.5, 0.3333, 0.3748], ["N", 0.6667, 0.6667, 0.3748], ["N", 0.8333, 1.0, 0.3748], ["N", 0.6667, 0.1667, 0.3748], ["N", 0.8333, 0.5, 0.3748], ["N", 0.0, 0.8333, 0.3748], ["N", 1.0, 0.3333, 0.3748], ["H", 0.3333, 1.0, 0.3523], ["H", 0.1667, 0.1667, 0.3523], ["H", 0.3333, 0.5, 0.3523], ["H", 0.5, 0.8333, 0.3523], ["H", 0.6667, 0.6667, 0.3523], ["H", 0.6667, 0.1667, 0.3523], ["H", 0.8333, 0.5, 0.3523], ["H", 0.0, 0.8333, 0.3523], ["H", 1.0, 0.3333, 0.3523], ["Ga", 0.0098, 0.5047, 0.0016], ["Ga", 0.1672, 0.8323, 0.0021], ["Ga", 0.0039, 0.0043, 0.0012], ["Ga", 0.1714, 0.3403, 0.9975], ["Ga", 0.3406, 0.6693, 0.0015], ["Ga", 0.3359, 0.1595, 0.9972], ["Ga", 0.5015, 0.4956, 0.0001], ["Ga", 0.6729, 0.8372, 0.0003], ["Ga", 0.4987, 0.9954, 0.0021], ["Ga", 0.671, 0.3304, 0.0001], ["Ga", 0.8336, 0.6626, 0.9996], ["Ga", 0.8383, 0.1678, 0.9997], ["N", 0.1742, 0.6703, 0.0153], ["N", 0.3337, 0.999, 0.015], ["N", 0.1758, 0.1738, 0.0121], ["N", 0.3362, 0.4993, 0.014], ["N", 0.5049, 0.8331, 0.0153], ["N", 0.5009, 0.3274, 0.0131], ["N", 0.6681, 0.6654, 0.0135], ["N", 0.8375, 0.0024, 0.015], ["N", 0.6684, 0.1631, 0.014], ["N", 0.838, 0.4985, 0.0141], ["N", 0.9995, 0.8328, 0.0141], ["N", 0.005, 0.3349, 0.0138], ["Ga", 0.1679, 0.6673, 0.0579], ["Ga", 0.3335, 0.0008, 0.0576], ["Ga", 0.169, 0.1687, 0.0561], ["Ga", 0.3333, 0.4992, 0.057], ["Ga", 0.5008, 0.8331, 0.0578], ["Ga", 0.4996, 0.3319, 0.0565], ["Ga", 0.6669, 0.6666, 0.0567], ["Ga", 0.8336, 0.0003, 0.0574], ["Ga", 0.6674, 0.1665, 0.0571], ["Ga", 0.8338, 0.4999, 0.0571], ["Ga", 0.9994, 0.8331, 0.0572], ["Ga", 0.001, 0.3331, 0.057], ["N", 0.0, 0.5, 0.0712], ["N", 0.1667, 0.8333, 0.0712], ["N", 0.0, 0.0, 0.0712], ["N", 0.1667, 0.3333, 0.0712], ["N", 0.3333, 0.6667, 0.0712], ["N", 0.3333, 0.1667, 0.0712], ["N", 0.5, 0.5, 0.0712], ["N", 0.6667, 0.8333, 0.0712], ["N", 0.5, 0.0, 0.0712], ["N", 0.6667, 0.3333, 0.0712], ["N", 0.8333, 0.6667, 0.0712], ["N", 0.8333, 0.1667, 0.0712], ["Ga", 0.0, 0.5, 0.1143], ["Ga", 0.1667, 0.8333, 0.1143], ["Ga", 0.0, 0.0, 0.1143], ["Ga", 0.1667, 0.3333, 0.1143], ["Ga", 0.3333, 0.6667, 0.1143], ["Ga", 0.3333, 0.1667, 0.1143], ["Ga", 0.5, 0.5, 0.1143], ["Ga", 0.6667, 0.8333, 0.1143], ["Ga", 0.5, 0.0, 0.1143], ["Ga", 0.6667, 0.3333, 0.1143], ["Ga", 0.8333, 0.6667, 0.1143], ["Ga", 0.8333, 0.1667, 0.1143], ["N", 0.1667, 0.6667, 0.1284], ["N", 0.3333, 1.0, 0.1284], ["N", 0.1667, 0.1667, 0.1284], ["N", 0.3333, 0.5, 0.1284], ["N", 0.5, 0.8333, 0.1284], ["N", 0.5, 0.3333, 0.1284], ["N", 0.6667, 0.6667, 0.1284], ["N", 0.8333, 1.0, 0.1284], ["N", 0.6667, 0.1667, 0.1284], ["N", 0.8333, 0.5, 0.1284], ["N", 0.0, 0.8333, 0.1284], ["N", 1.0, 0.3333, 0.1284], ["Ga", 0.1667, 0.6667, 0.1715], ["Ga", 0.3333, 1.0, 0.1715], ["Ga", 0.1667, 0.1667, 0.1715], ["Ga", 0.3333, 0.5, 0.1715], ["Ga", 0.5, 0.8333, 0.1715], ["Ga", 0.5, 0.3333, 0.1715], ["Ga", 0.6667, 0.6667, 0.1715], ["Ga", 0.8333, 1.0, 0.1715], ["Ga", 0.6667, 0.1667, 0.1715], ["Ga", 0.8333, 0.5, 0.1715], ["Ga", 0.0, 0.8333, 0.1715], ["Ga", 1.0, 0.3333, 0.1715], ["N", 0.0, 0.5, 0.1856], ["N", 0.1667, 0.8333, 0.1856], ["N", 0.0, 0.0, 0.1856], ["N", 0.1667, 0.3333, 0.1856], ["N", 0.3333, 0.6667, 0.1856], ["N", 0.3333, 0.1667, 0.1856], ["N", 0.5, 0.5, 0.1856], ["N", 0.6667, 0.8333, 0.1856], ["N", 0.5, 0.0, 0.1856], ["N", 0.6667, 0.3333, 0.1856], ["N", 0.8333, 0.6667, 0.1856], ["N", 0.8333, 0.1667, 0.1856], ["Ga", 0.0, 0.5, 0.2286], ["Ga", 0.1667, 0.8333, 0.2286], ["Ga", 0.0, 0.0, 0.2286], ["Ga", 0.1667, 0.3333, 0.2286], ["Ga", 0.3333, 0.6667, 0.2286], ["Ga", 0.3333, 0.1667, 0.2286], ["Ga", 0.5, 0.5, 0.2286], ["Ga", 0.6667, 0.8333, 0.2286], ["Ga", 0.5, 0.0, 0.2286], ["Ga", 0.6667, 0.3333, 0.2286], ["Ga", 0.8333, 0.6667, 0.2286], ["Ga", 0.8333, 0.1667, 0.2286], ["N", 0.1667, 0.6667, 0.2427], ["N", 0.3333, 1.0, 0.2427], ["N", 0.1667, 0.1667, 0.2427], ["N", 0.3333, 0.5, 0.2427], ["N", 0.5, 0.8333, 0.2427], ["N", 0.5, 0.3333, 0.2427], ["N", 0.6667, 0.6667, 0.2427], ["N", 0.8333, 1.0, 0.2427], ["N", 0.6667, 0.1667, 0.2427], ["N", 0.8333, 0.5, 0.2427], ["N", 0.0, 0.8333, 0.2427], ["N", 1.0, 0.3333, 0.2427], ["H", 0.3333, 1.0, 0.2652], ["H", 0.1667, 0.1667, 0.2652], ["H", 0.3333, 0.5, 0.2652], ["H", 0.5, 0.8333, 0.2652], ["H", 0.6667, 0.6667, 0.2652], ["H", 0.6667, 0.1667, 0.2652], ["H", 0.8333, 0.5, 0.2652], ["H", 0.0, 0.8333, 0.2652], ["H", 1.0, 0.3333, 0.2652], ["O", 0.4051, 0.2067, 0.7207], ["O", 0.6189, 0.4105, 0.8477], ["O", 0.1645, 0.8328, 0.7809], ["O", 0.9594, 0.2707, 0.7108], ["O", 0.3499, 0.6571, 0.9608], ["O", 0.8876, 0.8002, 0.7791], ["Y", 0.524, 0.3751, 0.6863], ["Y", 0.01, 0.1681, 0.9302], ["O", 0.4494, 0.7526, 0.7233], ["Y", 0.182, 0.4955, 0.6834], ["O", 0.7706, 0.2403, 0.7738], ["O", 0.8428, 0.6511, 0.9592], ["Y", 0.155, 0.0718, 0.8722], ["O", 0.363, 0.421, 0.7712], ["O", 0.471, 0.9637, 0.9616], ["O", 0.0399, 0.2348, 0.7625], ["O", 0.4565, 0.0144, 0.842], ["Y", 0.9897, 0.8442, 0.9357], ["O", 0.5927, 0.5919, 0.7279], ["Y", 0.6949, 0.769, 0.8052], ["Y", 0.7914, 0.929, 0.873], ["O", 0.7551, 0.2311, 0.8418], ["O", 0.6807, 0.5437, 0.7944], ["Ta", 0.3254, 0.946, 0.9339], ["Y", 0.3105, 0.0244, 0.8068], ["Y", 0.4485, 0.845, 0.8705], ["O", 0.5332, 0.2357, 0.7968], ["Y", 0.0767, 0.1733, 0.8056], ["O", 0.2385, 0.584, 0.7662], ["O", 0.128, 0.8863, 0.8431], ["Y", 0.2876, 0.5732, 0.8132], ["O", 0.4962, 0.4797, 0.9596], ["O", 0.2763, 0.2038, 0.8323], ["O", 0.0786, 0.568, 0.7167], ["O", 0.7785, 0.7278, 0.8511], ["O", 0.2033, 0.8677, 0.7176], ["O", 0.7048, 0.3945, 0.7213], ["O", 0.5405, 0.5456, 0.6608], ["O", 0.1519, 0.8686, 0.6559], ["Y", 0.2994, 0.0343, 0.6839], ["Y", 0.1061, 0.712, 0.8765], ["Y", 0.5743, 0.921, 0.6861], ["O", 0.9903, 0.4947, 0.6599], ["O", 0.0511, 0.5352, 0.9613], ["O", 0.6617, 0.3413, 0.6583], ["Y", 0.6637, 0.0239, 0.934], ["O", 0.3386, 0.5507, 0.9077], ["Ta", 0.7449, 0.5631, 0.8729], ["O", 0.1653, 0.3708, 0.955], ["O", 0.9636, 0.0864, 0.8462], ["O", 0.1714, 0.8449, 0.9611], ["O", 0.4699, 0.0076, 0.6606], ["O", 0.6504, 0.1048, 0.7163], ["Y", 0.7754, 0.5802, 0.7503], ["Y", 0.567, 0.1919, 0.7483], ["O", 0.6719, 0.8514, 0.9601], ["Y", 0.9697, 0.29, 0.8645], ["Y", 0.635, 0.0488, 0.8089], ["O", 0.9042, 0.6587, 0.9012], ["Y", 0.4665, 0.388, 0.808], ["O", 0.9263, 0.54, 0.7794], ["O", 0.3525, 0.2164, 0.6576], ["O", 0.6027, 0.8454, 0.9023], ["O", 0.8042, 0.149, 0.6581], ["O", 0.1417, 0.2691, 0.8892], ["O", 0.9646, 0.9709, 0.9026], ["Ta", 0.4338, 0.5933, 0.7449], ["O", 0.3529, 0.1284, 0.9554], ["Y", 0.5133, 0.3265, 0.9332], ["O", 0.4899, 0.0349, 0.9058], ["Y", 0.0279, 0.6946, 0.6852], ["O", 0.1003, 0.3733, 0.8237], ["O", 0.7745, 0.9839, 0.788], ["O", 0.501, 0.695, 0.7817], ["Y", 0.0592, 0.9088, 0.7451], ["O", 0.1868, 0.9321, 0.9052], ["Y", 0.3638, 0.4123, 0.8765], ["O", 0.3292, 0.681, 0.6606], ["O", 0.9048, 0.5635, 0.8471], ["O", 0.4575, 0.982, 0.7742], ["O", 0.5941, 0.5509, 0.8981], ["O", 0.3921, 0.236, 0.8912], ["Y", 0.2961, 0.794, 0.7495], ["O", 0.2568, 0.6926, 0.8482], ["Y", 0.8017, 0.31, 0.6867], ["Y", 0.8645, 0.483, 0.9346], ["O", 0.7039, 0.3835, 0.8999], ["O", 0.1058, 0.0687, 0.7092], ["O", 0.7879, 0.9439, 0.7093], ["O", 0.8525, 0.685, 0.658], ["O", 0.8985, 0.7334, 0.7171], ["Y", 0.2322, 0.2478, 0.7386], ["O", 0.1906, 0.0956, 0.7754], ["O", 0.6801, 0.3294, 0.9596], ["O", 0.0482, 0.4876, 0.9035], ["O", 0.618, 0.8777, 0.8394], ["O", 0.6845, 0.8538, 0.6563], ["Y", 0.7646, 0.3897, 0.8102], ["O", 0.1295, 0.3049, 0.6579], ["O", 0.8316, 0.1308, 0.8987], ["O", 0.302, 0.4527, 0.7171], ["O", 0.2723, 0.7578, 0.9148], ["Ta", 0.1984, 0.5428, 0.9338], ["Y", 0.5632, 0.2046, 0.8696], ["Y", 0.726, 0.729, 0.6871], ["O", 0.0162, 0.0197, 0.9612], ["Y", 0.8164, 0.089, 0.7456], ["O", 0.4304, 0.5293, 0.8365], ["Y", 0.9662, 0.1173, 0.6815], ["Y", 0.019, 0.4281, 0.7542], ["O", 0.8475, 0.1715, 0.9594], ["Y", 0.5393, 0.6668, 0.9336], ["Y", 0.9858, 0.7285, 0.8099]]}, "structure_after_r2scan": {"lattice_angstrom": [[9.567, 5.524, 0.0], [-9.567, 5.524, 0.0], [0.0, 0.0, 45.436]], "sites_fractional": [["Ga", 0.9952, 0.4993, 0.619], ["Ga", 0.1652, 0.8377, 0.6167], ["Ga", 0.9991, 0.9996, 0.6073], ["Ga", 0.1603, 0.3316, 0.6185], ["Ga", 0.3326, 0.6724, 0.6204], ["Ga", 0.3366, 0.1768, 0.6178], ["Ga", 0.5025, 0.5086, 0.6205], ["Ga", 0.6631, 0.8341, 0.6166], ["Ga", 0.4931, 0.0042, 0.6196], ["Ga", 0.6628, 0.3367, 0.6179], ["Ga", 0.8307, 0.6677, 0.6179], ["Ga", 0.8264, 0.1678, 0.6174], ["N", 0.1637, 0.6679, 0.6045], ["N", 0.3308, 0.0064, 0.6034], ["N", 0.1664, 0.1695, 0.6029], ["N", 0.3307, 0.5016, 0.6057], ["N", 0.497, 0.8383, 0.6041], ["N", 0.5003, 0.3423, 0.6034], ["N", 0.6663, 0.6699, 0.6031], ["N", 0.8318, 0.0027, 0.6027], ["N", 0.6604, 0.1679, 0.6037], ["N", 0.8316, 0.5017, 0.6038], ["N", 0.9966, 0.8318, 0.6016], ["N", 0.9952, 0.3337, 0.6035], ["Ga", 0.1665, 0.6659, 0.5613], ["Ga", 0.3339, 0.0012, 0.5607], ["Ga", 0.1698, 0.17, 0.5594], ["Ga", 0.334, 0.501, 0.562], ["Ga", 0.4984, 0.834, 0.5612], ["Ga", 0.501, 0.3356, 0.5609], ["Ga", 0.6662, 0.6661, 0.5607], ["Ga", 0.8306, 0.0004, 0.5593], ["Ga", 0.6648, 0.1666, 0.5609], ["Ga", 0.8333, 0.4998, 0.561], ["Ga", 0.9994, 0.8303, 0.559], ["Ga", 0.9995, 0.334, 0.5608], ["N", 0.0, 0.5, 0.5463], ["N", 0.1667, 0.8333, 0.5463], ["N", 0.0, 0.0, 0.5463], ["N", 0.1667, 0.3333, 0.5463], ["N", 0.3333, 0.6667, 0.5463], ["N", 0.3333, 0.1667, 0.5463], ["N", 0.5, 0.5, 0.5463], ["N", 0.6667, 0.8333, 0.5463], ["N", 0.5, 0.0, 0.5463], ["N", 0.6667, 0.3333, 0.5463], ["N", 0.8333, 0.6667, 0.5463], ["N", 0.8333, 0.1667, 0.5463], ["Ga", 0.0, 0.5, 0.5032], ["Ga", 0.1667, 0.8333, 0.5032], ["Ga", 0.0, 0.0, 0.5032], ["Ga", 0.1667, 0.3333, 0.5032], ["Ga", 0.3333, 0.6667, 0.5032], ["Ga", 0.3333, 0.1667, 0.5032], ["Ga", 0.5, 0.5, 0.5032], ["Ga", 0.6667, 0.8333, 0.5032], ["Ga", 0.5, 0.0, 0.5032], ["Ga", 0.6667, 0.3333, 0.5032], ["Ga", 0.8333, 0.6667, 0.5032], ["Ga", 0.8333, 0.1667, 0.5032], ["N", 0.1667, 0.6667, 0.4891], ["N", 0.3333, 1.0, 0.4891], ["N", 0.1667, 0.1667, 0.4891], ["N", 0.3333, 0.5, 0.4891], ["N", 0.5, 0.8333, 0.4891], ["N", 0.5, 0.3333, 0.4891], ["N", 0.6667, 0.6667, 0.4891], ["N", 0.8333, 1.0, 0.4891], ["N", 0.6667, 0.1667, 0.4891], ["N", 0.8333, 0.5, 0.4891], ["N", 0.0, 0.8333, 0.4891], ["N", 1.0, 0.3333, 0.4891], ["Ga", 0.1667, 0.6667, 0.446], ["Ga", 0.3333, 1.0, 0.446], ["Ga", 0.1667, 0.1667, 0.446], ["Ga", 0.3333, 0.5, 0.446], ["Ga", 0.5, 0.8333, 0.446], ["Ga", 0.5, 0.3333, 0.446], ["Ga", 0.6667, 0.6667, 0.446], ["Ga", 0.8333, 1.0, 0.446], ["Ga", 0.6667, 0.1667, 0.446], ["Ga", 0.8333, 0.5, 0.446], ["Ga", 0.0, 0.8333, 0.446], ["Ga", 1.0, 0.3333, 0.446], ["N", 0.0, 0.5, 0.4319], ["N", 0.1667, 0.8333, 0.4319], ["N", 0.0, 0.0, 0.4319], ["N", 0.1667, 0.3333, 0.4319], ["N", 0.3333, 0.6667, 0.4319], ["N", 0.3333, 0.1667, 0.4319], ["N", 0.5, 0.5, 0.4319], ["N", 0.6667, 0.8333, 0.4319], ["N", 0.5, 0.0, 0.4319], ["N", 0.6667, 0.3333, 0.4319], ["N", 0.8333, 0.6667, 0.4319], ["N", 0.8333, 0.1667, 0.4319], ["Ga", 0.0, 0.5, 0.3889], ["Ga", 0.1667, 0.8333, 0.3889], ["Ga", 0.0, 0.0, 0.3889], ["Ga", 0.1667, 0.3333, 0.3889], ["Ga", 0.3333, 0.6667, 0.3889], ["Ga", 0.3333, 0.1667, 0.3889], ["Ga", 0.5, 0.5, 0.3889], ["Ga", 0.6667, 0.8333, 0.3889], ["Ga", 0.5, 0.0, 0.3889], ["Ga", 0.6667, 0.3333, 0.3889], ["Ga", 0.8333, 0.6667, 0.3889], ["Ga", 0.8333, 0.1667, 0.3889], ["N", 0.1667, 0.6667, 0.3748], ["N", 0.3333, 1.0, 0.3748], ["N", 0.1667, 0.1667, 0.3748], ["N", 0.3333, 0.5, 0.3748], ["N", 0.5, 0.8333, 0.3748], ["N", 0.5, 0.3333, 0.3748], ["N", 0.6667, 0.6667, 0.3748], ["N", 0.8333, 1.0, 0.3748], ["N", 0.6667, 0.1667, 0.3748], ["N", 0.8333, 0.5, 0.3748], ["N", 0.0, 0.8333, 0.3748], ["N", 1.0, 0.3333, 0.3748], ["H", 0.3333, 1.0, 0.3523], ["H", 0.1667, 0.1667, 0.3523], ["H", 0.3333, 0.5, 0.3523], ["H", 0.5, 0.8333, 0.3523], ["H", 0.6667, 0.6667, 0.3523], ["H", 0.6667, 0.1667, 0.3523], ["H", 0.8333, 0.5, 0.3523], ["H", 0.0, 0.8333, 0.3523], ["H", 1.0, 0.3333, 0.3523], ["Ga", 0.0086, 0.502, 0.0015], ["Ga", 0.1661, 0.8298, 0.002], ["Ga", 0.0026, 0.0012, 0.0007], ["Ga", 0.1699, 0.3373, 0.9972], ["Ga", 0.3395, 0.6664, 0.0012], ["Ga", 0.335, 0.1571, 0.9972], ["Ga", 0.4997, 0.4922, 0.0], ["Ga", 0.6716, 0.8337, 0.0001], ["Ga", 0.4971, 0.9921, 0.0018], ["Ga", 0.6694, 0.3274, 0.9999], ["Ga", 0.832, 0.6589, 0.9994], ["Ga", 0.8366, 0.1651, 0.9993], ["N", 0.1734, 0.6679, 0.0151], ["N", 0.3327, 0.9967, 0.0149], ["N", 0.1744, 0.1711, 0.0119], ["N", 0.3346, 0.4963, 0.0139], ["N", 0.5039, 0.8303, 0.0152], ["N", 0.4999, 0.3247, 0.0132], ["N", 0.6668, 0.6622, 0.0135], ["N", 0.8365, 0.9999, 0.0147], ["N", 0.6669, 0.1601, 0.0138], ["N", 0.8369, 0.4953, 0.0141], ["N", 0.9984, 0.83, 0.014], ["N", 0.0037, 0.3321, 0.0137], ["Ga", 0.1678, 0.6671, 0.0577], ["Ga", 0.3334, 0.0005, 0.0575], ["Ga", 0.1688, 0.1685, 0.056], ["Ga", 0.333, 0.4988, 0.0568], ["Ga", 0.5007, 0.8328, 0.0576], ["Ga", 0.4995, 0.3316, 0.0565], ["Ga", 0.6667, 0.6663, 0.0566], ["Ga", 0.8334, 0.0001, 0.0572], ["Ga", 0.6671, 0.166, 0.0569], ["Ga", 0.8336, 0.4995, 0.057], ["Ga", 0.9991, 0.8328, 0.057], ["Ga", 0.0007, 0.3327, 0.0568], ["N", 0.0, 0.5, 0.0712], ["N", 0.1667, 0.8333, 0.0712], ["N", 0.0, 0.0, 0.0712], ["N", 0.1667, 0.3333, 0.0712], ["N", 0.3333, 0.6667, 0.0712], ["N", 0.3333, 0.1667, 0.0712], ["N", 0.5, 0.5, 0.0712], ["N", 0.6667, 0.8333, 0.0712], ["N", 0.5, 0.0, 0.0712], ["N", 0.6667, 0.3333, 0.0712], ["N", 0.8333, 0.6667, 0.0712], ["N", 0.8333, 0.1667, 0.0712], ["Ga", 0.0, 0.5, 0.1143], ["Ga", 0.1667, 0.8333, 0.1143], ["Ga", 0.0, 0.0, 0.1143], ["Ga", 0.1667, 0.3333, 0.1143], ["Ga", 0.3333, 0.6667, 0.1143], ["Ga", 0.3333, 0.1667, 0.1143], ["Ga", 0.5, 0.5, 0.1143], ["Ga", 0.6667, 0.8333, 0.1143], ["Ga", 0.5, 0.0, 0.1143], ["Ga", 0.6667, 0.3333, 0.1143], ["Ga", 0.8333, 0.6667, 0.1143], ["Ga", 0.8333, 0.1667, 0.1143], ["N", 0.1667, 0.6667, 0.1284], ["N", 0.3333, 1.0, 0.1284], ["N", 0.1667, 0.1667, 0.1284], ["N", 0.3333, 0.5, 0.1284], ["N", 0.5, 0.8333, 0.1284], ["N", 0.5, 0.3333, 0.1284], ["N", 0.6667, 0.6667, 0.1284], ["N", 0.8333, 1.0, 0.1284], ["N", 0.6667, 0.1667, 0.1284], ["N", 0.8333, 0.5, 0.1284], ["N", 0.0, 0.8333, 0.1284], ["N", 1.0, 0.3333, 0.1284], ["Ga", 0.1667, 0.6667, 0.1715], ["Ga", 0.3333, 1.0, 0.1715], ["Ga", 0.1667, 0.1667, 0.1715], ["Ga", 0.3333, 0.5, 0.1715], ["Ga", 0.5, 0.8333, 0.1715], ["Ga", 0.5, 0.3333, 0.1715], ["Ga", 0.6667, 0.6667, 0.1715], ["Ga", 0.8333, 1.0, 0.1715], ["Ga", 0.6667, 0.1667, 0.1715], ["Ga", 0.8333, 0.5, 0.1715], ["Ga", 0.0, 0.8333, 0.1715], ["Ga", 1.0, 0.3333, 0.1715], ["N", 0.0, 0.5, 0.1856], ["N", 0.1667, 0.8333, 0.1856], ["N", 0.0, 0.0, 0.1856], ["N", 0.1667, 0.3333, 0.1856], ["N", 0.3333, 0.6667, 0.1856], ["N", 0.3333, 0.1667, 0.1856], ["N", 0.5, 0.5, 0.1856], ["N", 0.6667, 0.8333, 0.1856], ["N", 0.5, 0.0, 0.1856], ["N", 0.6667, 0.3333, 0.1856], ["N", 0.8333, 0.6667, 0.1856], ["N", 0.8333, 0.1667, 0.1856], ["Ga", 0.0, 0.5, 0.2286], ["Ga", 0.1667, 0.8333, 0.2286], ["Ga", 0.0, 0.0, 0.2286], ["Ga", 0.1667, 0.3333, 0.2286], ["Ga", 0.3333, 0.6667, 0.2286], ["Ga", 0.3333, 0.1667, 0.2286], ["Ga", 0.5, 0.5, 0.2286], ["Ga", 0.6667, 0.8333, 0.2286], ["Ga", 0.5, 0.0, 0.2286], ["Ga", 0.6667, 0.3333, 0.2286], ["Ga", 0.8333, 0.6667, 0.2286], ["Ga", 0.8333, 0.1667, 0.2286], ["N", 0.1667, 0.6667, 0.2427], ["N", 0.3333, 1.0, 0.2427], ["N", 0.1667, 0.1667, 0.2427], ["N", 0.3333, 0.5, 0.2427], ["N", 0.5, 0.8333, 0.2427], ["N", 0.5, 0.3333, 0.2427], ["N", 0.6667, 0.6667, 0.2427], ["N", 0.8333, 1.0, 0.2427], ["N", 0.6667, 0.1667, 0.2427], ["N", 0.8333, 0.5, 0.2427], ["N", 0.0, 0.8333, 0.2427], ["N", 1.0, 0.3333, 0.2427], ["H", 0.3333, 1.0, 0.2652], ["H", 0.1667, 0.1667, 0.2652], ["H", 0.3333, 0.5, 0.2652], ["H", 0.5, 0.8333, 0.2652], ["H", 0.6667, 0.6667, 0.2652], ["H", 0.6667, 0.1667, 0.2652], ["H", 0.8333, 0.5, 0.2652], ["H", 0.0, 0.8333, 0.2652], ["H", 1.0, 0.3333, 0.2652], ["O", 0.3959, 0.1942, 0.7205], ["O", 0.608, 0.3944, 0.8475], ["O", 0.1469, 0.8119, 0.7807], ["O", 0.9449, 0.26, 0.7114], ["O", 0.347, 0.6501, 0.9606], ["O", 0.8731, 0.7822, 0.7788], ["Y", 0.5149, 0.3658, 0.6867], ["Y", 0.0036, 0.159, 0.9299], ["O", 0.4306, 0.7301, 0.7229], ["Y", 0.182, 0.4928, 0.6836], ["O", 0.7551, 0.2202, 0.7734], ["O", 0.8386, 0.6425, 0.9593], ["Y", 0.1458, 0.0584, 0.8721], ["O", 0.3557, 0.4014, 0.7706], ["O", 0.4666, 0.9567, 0.9615], ["O", 0.0266, 0.2143, 0.762], ["O", 0.4433, 0.9971, 0.8422], ["Y", 0.9833, 0.8343, 0.9356], ["O", 0.5813, 0.5766, 0.7273], ["Y", 0.6802, 0.7506, 0.8055], ["Y", 0.7825, 0.9153, 0.8727], ["O", 0.7428, 0.2121, 0.8414], ["O", 0.6702, 0.5261, 0.7946], ["Ta", 0.3209, 0.9422, 0.934], ["Y", 0.2961, 0.0038, 0.8068], ["Y", 0.4385, 0.83, 0.871], ["O", 0.5212, 0.2157, 0.7969], ["Y", 0.0692, 0.1601, 0.8055], ["O", 0.2271, 0.5607, 0.7662], ["O", 0.1146, 0.8693, 0.8428], ["Y", 0.2773, 0.5587, 0.8135], ["O", 0.492, 0.4714, 0.9597], ["O", 0.2654, 0.1866, 0.8319], ["O", 0.0818, 0.5642, 0.7176], ["O", 0.7681, 0.7099, 0.8509], ["O", 0.1927, 0.8559, 0.7175], ["O", 0.6933, 0.3767, 0.7215], ["O", 0.5356, 0.5366, 0.6606], ["O", 0.1478, 0.8558, 0.656], ["Y", 0.2893, 0.0242, 0.6842], ["Y", 0.0976, 0.6997, 0.8766], ["Y", 0.549, 0.8958, 0.6856], ["O", 0.9879, 0.489, 0.6602], ["O", 0.0469, 0.5292, 0.9612], ["O", 0.6568, 0.3373, 0.6582], ["Y", 0.6576, 0.0125, 0.9338], ["O", 0.332, 0.5396, 0.9076], ["Ta", 0.7374, 0.5466, 0.8728], ["O", 0.1599, 0.3629, 0.9548], ["O", 0.9529, 0.0716, 0.8456], ["O", 0.1671, 0.8391, 0.9611], ["O", 0.4645, 0.0009, 0.6601], ["O", 0.6341, 0.0841, 0.7157], ["Y", 0.7627, 0.5625, 0.7504], ["Y", 0.5519, 0.1713, 0.7482], ["O", 0.6689, 0.8424, 0.9598], ["Y", 0.9593, 0.275, 0.8641], ["Y", 0.6192, 0.0295, 0.8088], ["O", 0.897, 0.6465, 0.9012], ["Y", 0.456, 0.3698, 0.8083], ["O", 0.9137, 0.521, 0.7789], ["O", 0.3468, 0.2072, 0.6576], ["O", 0.5954, 0.8334, 0.9022], ["O", 0.8033, 0.1437, 0.6572], ["O", 0.1331, 0.2546, 0.8885], ["O", 0.9552, 0.958, 0.9023], ["Ta", 0.4208, 0.574, 0.7449], ["O", 0.3507, 0.1221, 0.9551], ["Y", 0.5109, 0.3215, 0.9324], ["O", 0.4832, 0.0228, 0.9057], ["Y", 0.02, 0.6838, 0.6855], ["O", 0.091, 0.3584, 0.8234], ["O", 0.7541, 0.9613, 0.7872], ["O", 0.4882, 0.6756, 0.7814], ["Y", 0.0452, 0.8923, 0.7453], ["O", 0.1807, 0.9224, 0.9051], ["Y", 0.3555, 0.3992, 0.8766], ["O", 0.3319, 0.6796, 0.6607], ["O", 0.8938, 0.5452, 0.8472], ["O", 0.4397, 0.9605, 0.774], ["O", 0.586, 0.5349, 0.8984], ["O", 0.3839, 0.223, 0.8911], ["Y", 0.2745, 0.7693, 0.7492], ["O", 0.2471, 0.6775, 0.8484], ["Y", 0.7845, 0.2904, 0.6869], ["Y", 0.8596, 0.4723, 0.9344], ["O", 0.6983, 0.37, 0.8994], ["O", 0.0971, 0.0544, 0.7083], ["O", 0.783, 0.9323, 0.7088], ["O", 0.8501, 0.6854, 0.6578], ["O", 0.8869, 0.7152, 0.7173], ["Y", 0.2223, 0.2299, 0.7387], ["O", 0.1792, 0.0775, 0.7751], ["O", 0.6751, 0.3227, 0.9595], ["O", 0.0408, 0.4738, 0.9037], ["O", 0.6052, 0.8594, 0.8395], ["O", 0.6717, 0.8426, 0.6564], ["Y", 0.7525, 0.3704, 0.8098], ["O", 0.1242, 0.3004, 0.658], ["O", 0.824, 0.1168, 0.8983], ["O", 0.2912, 0.4335, 0.7165], ["O", 0.2635, 0.7463, 0.9148], ["Ta", 0.194, 0.5374, 0.9336], ["Y", 0.5531, 0.1893, 0.8694], ["Y", 0.719, 0.7206, 0.6873], ["O", 0.013, 0.0125, 0.9608], ["Y", 0.8014, 0.0708, 0.7458], ["O", 0.4195, 0.5128, 0.836], ["Y", 0.9587, 0.1109, 0.6821], ["Y", 0.0074, 0.4098, 0.7536], ["O", 0.8418, 0.1649, 0.959], ["Y", 0.5334, 0.6563, 0.9336], ["Y", 0.9691, 0.7097, 0.8102]]}, "definitions": "The barrier for holes is the channel's valence edge less the insulator's, and that for electrons is the insulator's conduction edge less the channel's. By our own rule, the glass's valence edge passes over one filled level for every 20 anions, which in oxides usually puts it 0.2 to 0.7 eV under the highest, and with nitrogen can put it further. Its conduction edge passes over up to as many empty levels that are spread over fewer than ten atoms.", "run_times": ["r²SCAN and HSE06 on the channel's crystal (4 atoms): 11 s on 16 vCPUs (Intel Xeon).", "melt, quench and vibrations of the glass with PET-MAD, 6 runs (99 atoms): 1,136 to 1,350 s each on 4 vCPUs (AMD EPYC, Intel Xeon).", "r²SCAN relaxation of the glass in the DFT code, 6 runs (99 atoms): 85 to 481 s each on 16 vCPUs (AMD EPYC, Intel Xeon).", "levels of the glass in the DFT code, once with HSE06 and twice with dielectric-dependent PBE0, 6 runs (99 atoms): 173 to 335 s each on 16 vCPUs (AMD EPYC).", "melt and quench of the insulator on the channel with PET-MAD, 10 runs (281 atoms): 1,402 to 5,610 s each on 16 vCPUs (AMD EPYC).", "r²SCAN relaxation of the stack in the DFT code, 10 runs (371 atoms): 332 to 709 s each on 16 vCPUs (AMD EPYC, Intel Xeon)."]}